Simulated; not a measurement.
{"formula": "EuPtAl2Ge", "space_group": "I4mm", "property": "Bader charges", "method": {"name": "r²SCAN, with Bader's analysis of the density", "program": "our DFT code", "known_error": "In our tests on over 100 crystals, our DFT code's and VASP's mean charges of an element differed by 0.01 e in the median, and by about 0.3 e at most, in perchlorates, where our DFT code's match a calculation with all the electrons."}, "notes": ["A Bader charge is not an oxidation state: in a salt it's usually smaller, and in an alloy it also counts how the atoms share the space.", "Our own script averages the atoms' charges, and gives any maximum of the density on a bond between two like atoms of a non-metal or metalloid to those atoms.", "Electrons between the atoms, as in an electride, count as an atom's unless the density has a maximum there.", "The values leave out spin–orbit coupling.", "The remaining notes are on the crystal's structure and ground state.", "r²SCAN puts Eu's filled 4f levels too high, which narrows the gap of a compound of divalent Eu or closes it, and its volume can be 5% too small. It also binds trivalent Eu too weakly, by about 0.6 eV for each Eu atom beyond its usual error, in our test against measurement.", "r²SCAN can choose the wrong magnetic order in a metal."], "structure": {"cell": {"a": 4.219, "c": 10.979}, "sites": [["Eu", "2a", 0, 0, 0], ["Pt", "2a", 0, 0, 0.3573], ["Al", "4b", 0, 0.5, 0.2418], ["Ge", "2a", 0, 0, 0.5876]], "relaxed_in": "r²SCAN", "starting_structure": "a guess, made by putting other elements into another crystal's structure, and relaxing or resizing it with learned potentials"}, "values": {"mean_charges_e": {"Eu": 1.37, "Pt": -3.11, "Al": 1.73, "Ge": -1.72}, "mean_basin_volumes_Å3": {"Eu": 19.2, "Pt": 34.3, "Al": 8.4, "Ge": 27.4}}, "ground_state": {"method": "r²SCAN", "program": "our DFT code", "energy_above_hull_meV_per_atom": 0, "magnetic_order": "antiferromagnetic"}, "notes_on_the_results": {"notes": ["The remaining notes are on the crystal's structure and ground state.", "Spin–orbit coupling takes the ground state's density of states at the Fermi level from 0.53 to 0.67 per eV per atom."]}, "run_times": {"this_property": ["Our DFT code, r²SCAN single point with Bader charges (10 atoms, 432 k-points, spin-polarised): 2.9 min on 16 vCPUs (Intel Xeon)."]}}